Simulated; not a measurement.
{"subject": "Diffusion of Ca along the Σ5 (210)[001] symmetric tilt boundary of Cu (fcc)", "series": ["Solutes and the host's own atoms diffusing along the Σ5 (210)[001] symmetric tilt boundary of Cu (fcc), in which the moving element changes", "Diffusion of Ca along grain boundaries of Cu (fcc), in which the boundary changes", "Diffusion of Ca along the Σ5 (210)[001] symmetric tilt boundary of metals, in which the host changes"], "method": "Plane-wave PAW r²SCAN, at a cutoff of 450 eV, with no spin–orbit coupling, zero-point energy, tunnelling or entropy. The periodic cell has 180 sites and one defect, 8.8 Å from its images. Its size is fixed, as are the atoms at its second boundary, 12.3 Å away. The perfect crystal's cell has 108 sites, and meshes that are about as dense. A learned potential proposed the defect's forms and the hops between them, some of several atoms at once, within about 4.5 Å of the boundary. An optimiser of ours then relaxed on r²SCAN's forces the forms that might be lowest, and the forms and saddles of the lowest routes, aiming at 0.03 eV/Å, on 4 k-points and with a Gaussian smearing of 0.25 eV. Those runs had no spin. It passed by those of the host's hops that the potential, corrected by the case's DFT results, put about 0.3 eV or more under their route's top. Hops in which atoms pass from site to site in a ring round the cell were left out. Each relaxed hop was traced from end to end, in steps that move no atom by more than about 1 Å, so a short one may have no points but its ends and its top. No frequencies were calculated. Each energy is a single point on 27 k-points, with a search for lower electronic states, extrapolated from a smearing of 0.15 eV. There the program solves a few k-points and interpolates to the rest, and the search's trials take a coarser mesh. The other methods are such single points on r²SCAN's deciding structures, on 27 k-points, scaled to their own volume of Cu: PBEsol (360 eV, lengths × 0.9964) and RPBE (360 eV, lengths × 1.0269). Lengths, charges and moments are r²SCAN's. A route is a chain of hops that carries Ca on without end, at least partly along the named direction, and its migration barrier is its highest point over that defect's lowest form. A guest and its vacancy or extra atom travel together, within about half the cell's width, so routes on which they part are left out. Each activation energy counts from the lowest state in its own cell, so where the boundary binds the mover it can have a higher one than the crystal and still carry more. An activation energy adds the cost of forming that defect from the lowest state of Ca in the same cell, with the host's atoms taken from or given to the perfect crystal.", "known_errors": "In random cases without a gap, a second search, twice as hard and on another potential, changed the easiest direction's value by 0.03 eV on average (2% of the mean value), and by over 0.1 eV in 4 of 32, and the other direction's by 0.02 eV on average (1% of the mean value), and by over 0.1 eV in 3 of 32. In tests, mostly of metals' grain boundaries, a new search in a cell of about twice the area changed the easiest direction's value by 0.15 eV on average (8% of the mean value), and by over 0.1 eV in 7 of 12, and the other direction's by 0.13 eV on average (6% of the mean value), and by over 0.1 eV in 3 of 11. One ordered boundary or interface at 0 K isn't a real one, which is more disordered and has many routes.", "lab_check": "This sort missed its lab check, of activation energies in metals. Differences between guests in one metal were off by 0.41 eV, or 148% of their measured size. Differences between metals' self-diffusion were off by 0.50 eV, or 54% of their measured size. Most guests' measurements are of the triple product, which includes segregation, and were compared with the route's top over the guest in the perfect crystal. The median of three of our higher-energy boundaries stood for a polycrystal. Each was taken in its easiest direction, though a real polycrystal needs the harder ones too.", "clean_boundary": {"method": "r²SCAN", "crystal": "fcc", "sigma": 5, "disorientation_deg": 36.87, "energy_J_m2": 0.999, "excess_volume_A": 0.35, "work_of_separation_J_m2": 2.86, "roomiest_hole_radius_A": 2.02, "roomiest_hole_radius_in_the_bulk_A": 1.79, "repeat_in_coincidence_cells": 1, "found_by": "A search of 1,082 trials on interatomic potentials, ranked by the learned PET-MAD, varied the grains' slide, the boundary's number of atoms and its repeat, at the crystal's composition. r²SCAN relaxed the lowest candidates, and this is the lowest of those that ended soundly, or the simplest that ties with it."}, "doubts": ["Some of these results are doubtful; see the notes after them."], "in_the_perfect_crystal": [{"defect": "Ca on a site", "searched": {"PET-MAD": {"starts": 5, "forms": 1}, "r²SCAN": {"forms": 1}}, "forms": [{"form": "A", "Ca": {"neighbours_A": {"Cu": [2.67, 2.67, 2.67, 2.67, 2.67, 2.67, 2.67, 2.67, 2.67, 2.67, 2.67, 2.67]}, "next_atom_beyond_those_A": 3.55, "Voronoi_volume_A3": 13.4, "from_the_nearest_Cu_site_A": 0.0, "Bader_charge_e": 1.2}, "over_the_lowest_form_eV": {"r²SCAN": 0.0}}], "lowest_form_over_the_lowest_state_of_Ca_here_eV": {"r²SCAN": 0.0, "PBEsol": 0.0, "RPBE": 0.0}}, {"defect": "Ca in place of Cu, with one Cu vacancy", "searched": {"PET-MAD": {"starts": 20, "forms": 6, "paths": 11}, "r²SCAN": {"forms": 2, "paths": 1}}, "forms": [{"form": "A", "Ca": {"neighbours_A": {"Cu": [2.53, 2.53, 2.53, 2.53, 2.85, 2.85, 2.86, 2.87]}, "next_atom_beyond_those_A": 3.28, "Voronoi_volume_A3": 16.3, "from_the_nearest_Cu_site_A": 1.24, "Bader_charge_e": 1.28}, "emptiest_Cu_site_before_it_was_emptied": {"neighbours_A": {"Cu": [2.53, 2.53, 2.53, 2.53, 2.53, 2.53, 2.53, 2.53, 2.53, 2.53, 2.53, 2.53]}, "next_atom_beyond_those_A": 3.58, "Voronoi_volume_A3": 11.4}, "nearest_atom_to_that_site_now_A": 1.29, "Ca_to_that_A": 1.29, "over_the_lowest_form_eV": {"r²SCAN": 0.0}}, {"form": "B", "Ca": {"neighbours_A": {"Cu": [2.66, 2.66, 2.66, 2.67, 2.67, 2.67, 2.67, 2.68, 2.68, 2.68, 2.68, 2.68]}, "next_atom_beyond_those_A": 3.53, "Voronoi_volume_A3": 13.5, "from_the_nearest_Cu_site_A": 0.03, "Bader_charge_e": 1.2}, "emptiest_Cu_site_before_it_was_emptied": {"neighbours_A": {"Cu": [2.53, 2.53, 2.53, 2.53, 2.53, 2.53, 2.53, 2.53, 2.53, 2.53, 2.53, 2.53]}, "next_atom_beyond_those_A": 3.58, "Voronoi_volume_A3": 11.4}, "nearest_atom_to_that_site_now_A": 2.38, "Ca_to_that_A": 4.35, "over_the_lowest_form_eV": {"r²SCAN": 0.7}}], "lowest_form_over_the_lowest_state_of_Ca_here_eV": {"r²SCAN": 0.42, "PBEsol": 0.54, "RPBE": 0.36}, "main_hops": [{"hop": 1, "between_forms": ["A", "B"], "atoms_that_move_A": [["Cu", 2.35], ["Ca", 1.22]], "Ca_at_the_top": {"neighbours_A": {"Cu": [2.6, 2.61, 2.61, 2.64, 2.68, 2.69, 2.77, 2.78, 2.78, 2.79, 2.86, 2.87]}, "next_atom_beyond_those_A": 3.29, "Voronoi_volume_A3": 14.2, "Bader_charge_e": 1.23}, "top_over_its_two_ends_eV": {"r²SCAN": [0.94, 0.23]}, "top_over_the_lowest_form_eV": {"r²SCAN": 0.94}}], "lowest_route_in_any_direction": {"hops_in_a_repeat": 4, "repeat_A": 2.53, "highest_hop": 1, "migration_barrier_eV": {"r²SCAN": 0.94, "PBEsol": 0.93, "RPBE": 0.79}}}, {"defect": "Ca as an interstitial, or on a site beside an interstitial Cu atom", "not_calculated": "The learned potential put this defect's forms, and any routes that it found, over 1 eV above another's."}], "at_the_boundary": [{"defect": "Ca on a site", "searched": {"PET-MAD": {"starts": 22, "forms": 6}, "r²SCAN": {"forms": 2}}, "forms": [{"form": "A", "Ca": {"height_A": 1.18, "neighbours_A": {"Cu": [2.65, 2.65, 2.72, 2.73, 2.74, 2.81, 2.86, 2.87, 2.96, 2.97, 2.97, 3.09, 3.1, 3.12, 3.12]}, "next_atom_beyond_those_A": 3.49, "Voronoi_volume_A3": 15.6, "from_the_nearest_Cu_site_A": 0.55, "Bader_charge_e": 1.3}, "over_the_lowest_form_eV": {"r²SCAN": 0.0}}, {"form": "B", "Ca": {"height_A": 0.0, "neighbours_A": {"Cu": [2.76, 2.76, 2.76, 2.76, 2.79, 2.79, 2.79, 2.79, 2.79, 2.79, 2.81, 2.81]}, "next_atom_beyond_those_A": 3.47, "Voronoi_volume_A3": 15.8, "from_the_nearest_Cu_site_A": 0.03, "Bader_charge_e": 1.29}, "over_the_lowest_form_eV": {"r²SCAN": 0.07}}], "lowest_form_over_the_lowest_state_of_Ca_here_eV": {"r²SCAN": 1.03, "PBEsol": 1.0, "RPBE": 0.9}}, {"defect": "Ca in place of Cu, with one Cu vacancy", "searched": {"PET-MAD": {"starts": 219, "forms": 116, "paths": 163}, "r²SCAN": {"forms": 21, "paths": 11, "further_tops_looked_at": 5}}, "forms": [{"form": "A", "Ca": {"height_A": 0.0, "neighbours_A": {"Cu": [2.79, 2.8, 2.81, 2.92, 2.92, 2.94, 2.94, 2.99, 2.99, 3.16, 3.16, 3.16, 3.17, 3.34, 3.34]}, "next_atom_beyond_those_A": 3.7, "Voronoi_volume_A3": 18.0, "from_the_nearest_Cu_site_A": 1.13, "Bader_charge_e": 1.36}, "emptiest_Cu_site_before_it_was_emptied": {"height_A": 1.13, "neighbours_A": {"Cu": [2.27, 2.4, 2.44, 2.44, 2.45, 2.45, 2.47, 2.62, 2.62, 2.7]}, "next_atom_beyond_those_A": 3.44, "Voronoi_volume_A3": 11.8}, "nearest_atom_to_that_site_now_A": 1.13, "Ca_to_that_A": 1.13, "over_the_lowest_form_eV": {"r²SCAN": 0.0}}, {"form": "B", "Ca": {"height_A": 1.23, "neighbours_A": {"Cu": [2.69, 2.72, 2.74, 2.75, 2.83, 2.87, 2.94, 2.94, 2.95, 3.02, 3.05, 3.06, 3.2, 3.29, 3.32, 3.36]}, "next_atom_beyond_those_A": 3.59, "Voronoi_volume_A3": 16.8, "from_the_nearest_Cu_site_A": 0.45, "Bader_charge_e": 1.33}, "emptiest_Cu_site_before_it_was_emptied": {"height_A": 1.13, "neighbours_A": {"Cu": [2.27, 2.4, 2.44, 2.44, 2.45, 2.45, 2.47, 2.62, 2.62, 2.7]}, "next_atom_beyond_those_A": 3.44, "Voronoi_volume_A3": 11.8}, "nearest_atom_to_that_site_now_A": 1.5, "Ca_to_that_A": 2.48, "host_atoms_well_off_their_sites": 2, "over_the_lowest_form_eV": {"r²SCAN": 0.93}}, {"form": "C", "Ca": {"height_A": 0.19, "neighbours_A": {"Cu": [2.65, 2.67, 2.67, 2.8, 2.81, 2.83, 2.96, 2.97, 3.0, 3.02, 3.04, 3.27]}, "next_atom_beyond_those_A": 3.54, "Voronoi_volume_A3": 17.9, "from_the_nearest_Cu_site_A": 0.59, "Bader_charge_e": 1.32}, "emptiest_Cu_site_before_it_was_emptied": {"height_A": 1.13, "neighbours_A": {"Cu": [2.27, 2.4, 2.44, 2.44, 2.45, 2.45, 2.47, 2.62, 2.62, 2.7]}, "next_atom_beyond_those_A": 3.44, "Voronoi_volume_A3": 11.8}, "nearest_atom_to_that_site_now_A": 2.12, "Ca_to_that_A": 2.12, "over_the_lowest_form_eV": {"r²SCAN": 1.51}}, {"form": "D", "Ca": {"height_A": 0.83, "neighbours_A": {"Cu": [2.59, 2.69, 2.78, 2.79, 2.81, 2.92, 2.93, 3.01, 3.06, 3.09, 3.15, 3.16]}, "next_atom_beyond_those_A": 3.36, "Voronoi_volume_A3": 18.2, "from_the_nearest_Cu_site_A": 0.99, "Bader_charge_e": 1.34}, "emptiest_Cu_site_before_it_was_emptied": {"height_A": 0.0, "neighbours_A": {"Cu": [2.6, 2.6, 2.6, 2.6, 2.62, 2.62, 2.62, 2.62, 2.65, 2.65, 2.7, 2.7]}, "next_atom_beyond_those_A": 3.55, "Voronoi_volume_A3": 13.3}, "nearest_atom_to_that_site_now_A": 1.72, "Ca_to_that_A": 1.72, "over_the_lowest_form_eV": {"r²SCAN": 1.58}}, {"form": "E", "Ca": {"height_A": 0.1, "neighbours_A": {"Cu": [2.7, 2.74, 2.77, 2.78, 2.78, 2.79, 2.79, 2.81, 2.81, 2.83, 2.85, 2.95]}, "next_atom_beyond_those_A": 3.45, "Voronoi_volume_A3": 15.9, "from_the_nearest_Cu_site_A": 0.12, "Bader_charge_e": 1.29}, "emptiest_Cu_site_before_it_was_emptied": {"height_A": 1.13, "neighbours_A": {"Cu": [2.27, 2.4, 2.44, 2.44, 2.45, 2.45, 2.47, 2.62, 2.62, 2.7]}, "next_atom_beyond_those_A": 3.44, "Voronoi_volume_A3": 11.8}, "nearest_atom_to_that_site_now_A": 1.54, "Ca_to_that_A": 4.4, "host_atoms_well_off_their_sites": 1, "over_the_lowest_form_eV": {"r²SCAN": 1.62}}, {"form": "F", "Ca": {"height_A": 0.03, "neighbours_A": {"Cu": [2.74, 2.75, 2.75, 2.76, 2.77, 2.78, 2.78, 2.79, 2.8, 2.81, 2.82, 2.84]}, "next_atom_beyond_those_A": 3.45, "Voronoi_volume_A3": 15.6, "from_the_nearest_Cu_site_A": 0.06, "Bader_charge_e": 1.28}, "emptiest_Cu_site_before_it_was_emptied": {"height_A": 1.13, "neighbours_A": {"Cu": [2.27, 2.4, 2.44, 2.44, 2.45, 2.45, 2.47, 2.62, 2.62, 2.7]}, "next_atom_beyond_those_A": 3.44, "Voronoi_volume_A3": 11.8}, "nearest_atom_to_that_site_now_A": 1.63, "Ca_to_that_A": 4.51, "over_the_lowest_form_eV": {"r²SCAN": 1.62}}], "lowest_form_over_the_lowest_state_of_Ca_here_eV": {"r²SCAN": 0.0, "PBEsol": 0.0, "RPBE": 0.0}, "main_hops": [{"hop": 1, "between_forms": ["D", "E"], "atoms_that_move_A": [["Ca", 1.62], ["Cu", 1.61]], "Ca_at_the_top": {"height_A": 0.27, "neighbours_A": {"Cu": [2.66, 2.7, 2.71, 2.75, 2.78, 2.79, 2.82, 3.01, 3.02, 3.03, 3.07, 3.26, 3.32]}, "next_atom_beyond_those_A": 3.45, "Voronoi_volume_A3": 17.3, "Bader_charge_e": 1.32}, "top_over_its_two_ends_eV": {"r²SCAN": [0.15, 0.11]}, "top_over_the_lowest_form_eV": {"r²SCAN": 1.72}}, {"hop": 2, "between_forms": ["C", "one that isn't listed"], "atoms_that_move_A": [["Cu", 2.4], ["Cu", 2.26]], "Cu_at_the_top": {"height_A": 1.69, "neighbours_A": {"Cu": [2.34, 2.36, 2.39, 2.47, 2.5, 2.53, 2.59, 2.71]}, "next_atom_beyond_those_A": 3.1, "Voronoi_volume_A3": 13.5, "Bader_charge_e": 0.0}, "top_over_the_lowest_form_eV": {"r²SCAN": 2.12}}, {"hop": 3, "between_forms": ["C", "F"], "atoms_that_move_A": [["Cu", 2.38], ["Cu", 2.29], ["Cu", 1.67]], "Cu_at_the_top": {"height_A": 1.74, "neighbours_A": {"Cu": [2.3, 2.34, 2.37, 2.44, 2.5, 2.57, 2.67, 2.73]}, "next_atom_beyond_those_A": 3.05, "Voronoi_volume_A3": 13.4, "Bader_charge_e": 0.02}, "top_over_its_two_ends_eV": {"r²SCAN": [0.7, 0.59]}, "top_over_the_lowest_form_eV": {"r²SCAN": 2.21}}, {"hop": 4, "between_forms": ["A", "B"], "atoms_that_move_A": [["Ca", 2.82], ["Cu", 2.72], ["Cu", 2.7], ["Cu", 2.68], ["Cu", 2.2], ["Cu", 1.11]], "Ca_at_the_top": {"height_A": 0.86, "neighbours_A": {"Cu": [2.45, 2.67, 2.72, 2.74, 2.76, 2.76, 2.83, 2.84, 2.93, 3.04]}, "next_atom_beyond_those_A": 3.37, "Voronoi_volume_A3": 16.3, "Bader_charge_e": 1.27}, "top_over_its_two_ends_eV": {"r²SCAN": [2.25, 1.32]}, "top_over_the_lowest_form_eV": {"r²SCAN": 2.25}}], "lowest_route_along_[001]": {"hops_in_a_repeat": 8, "repeat_A": {"[001]": 3.58, "[1-20]": 0.0}, "highest_hop": 3, "migration_barrier_eV": {"r²SCAN": 2.21, "PBEsol": 2.21, "RPBE": 1.9}}, "lowest_route_along_[1-20]": {"hops_in_a_repeat": 7, "repeat_A": {"[001]": 1.79, "[1-20]": 4.0}, "highest_hop": 4, "migration_barrier_eV": {"r²SCAN": 2.25, "PBEsol": 2.26, "RPBE": 1.96}}}, {"defect": "Ca as an interstitial, or on a site beside an interstitial Cu atom", "searched": {"PET-MAD": {"starts": 152, "forms": 58, "paths": 165}, "r²SCAN": {"forms": 16, "paths": 8, "further_tops_looked_at": 4}}, "forms": [{"form": "A", "Ca": {"height_A": 0.0, "neighbours_A": {"Cu": [2.79, 2.82, 2.84, 2.97, 2.97, 3.01, 3.01, 3.09, 3.1, 3.23, 3.23, 3.26, 3.26, 3.27, 3.46, 3.46]}, "next_atom_beyond_those_A": 3.57, "Voronoi_volume_A3": 18.9, "from_the_nearest_Cu_site_A": 1.14, "Bader_charge_e": 1.38}, "Cu_atom_farthest_off_a_site": {"height_A": 0.0, "neighbours_A": {"Cu": [2.27, 2.27, 2.35, 2.35, 2.36, 2.36, 2.38, 2.5, 2.55, 2.92, 2.93]}, "next_atom_beyond_those_A": 3.5, "Voronoi_volume_A3": 10.5, "from_the_nearest_Cu_site_A": 1.99}, "Ca_to_that_A": 5.36, "host_atoms_well_off_their_sites": 2, "over_the_lowest_form_eV": {"r²SCAN": 0.0}}, {"form": "B", "Ca": {"height_A": 1.14, "neighbours_A": {"Cu": [2.68, 2.72, 2.74, 2.75, 2.83, 2.84, 2.86, 2.96, 2.97, 3.0, 3.07, 3.08, 3.17, 3.19, 3.28]}, "next_atom_beyond_those_A": 3.47, "Voronoi_volume_A3": 16.4, "from_the_nearest_Cu_site_A": 0.67, "Bader_charge_e": 1.32}, "Cu_atom_farthest_off_a_site": {"height_A": 0.13, "neighbours_A": {"Cu": [2.24, 2.3, 2.35, 2.36, 2.43, 2.45, 2.51, 2.58, 2.61, 2.83]}, "next_atom_beyond_those_A": 3.01, "Voronoi_volume_A3": 11.2, "from_the_nearest_Cu_site_A": 1.93}, "Ca_to_that_A": 3.47, "host_atoms_well_off_their_sites": 3, "over_the_lowest_form_eV": {"r²SCAN": 0.72}}, {"form": "C", "Ca": {"height_A": 0.0, "neighbours_A": {"Cu": [2.56, 2.63, 2.84, 2.84, 2.91, 3.0, 3.0, 3.03, 3.03, 3.08, 3.19, 3.2, 3.2]}, "next_atom_beyond_those_A": 3.49, "Voronoi_volume_A3": 17.7, "from_the_nearest_Cu_site_A": 1.31, "Bader_charge_e": 1.34}, "Cu_atom_farthest_off_a_site": {"height_A": 0.0, "neighbours_A": {"Cu": [2.25, 2.25, 2.34, 2.34, 2.39, 2.5, 2.71, 2.82, 2.82], "Ca": [2.56]}, "next_atom_beyond_those_A": 3.62, "Voronoi_volume_A3": 11.6, "from_the_nearest_Cu_site_A": 2.01}, "Ca_to_that_A": 2.56, "host_atoms_well_off_their_sites": 3, "over_the_lowest_form_eV": {"r²SCAN": 0.75}}, {"form": "D", "Ca": {"height_A": 0.0, "neighbours_A": {"Cu": [2.72, 2.72, 2.77, 2.77, 2.78, 2.81, 2.81, 2.81, 2.81, 2.88, 2.88, 2.9, 2.9]}, "next_atom_beyond_those_A": 3.43, "Voronoi_volume_A3": 15.7, "from_the_nearest_Cu_site_A": 0.07, "Bader_charge_e": 1.3}, "Cu_atom_farthest_off_a_site": {"height_A": 0.0, "neighbours_A": {"Cu": [2.33, 2.33, 2.33, 2.33, 2.33, 2.37, 2.37, 2.6, 2.82, 2.84], "Ca": [2.78]}, "next_atom_beyond_those_A": 3.72, "Voronoi_volume_A3": 10.8, "from_the_nearest_Cu_site_A": 1.94}, "Ca_to_that_A": 2.78, "host_atoms_well_off_their_sites": 1, "over_the_lowest_form_eV": {"r²SCAN": 0.76}}, {"form": "E", "Ca": {"height_A": 0.24, "neighbours_A": {"Cu": [2.56, 2.65, 2.66, 2.72, 2.76, 2.88, 2.89, 2.93, 3.0, 3.15, 3.17, 3.19]}, "next_atom_beyond_those_A": 3.31, "Voronoi_volume_A3": 17.0, "from_the_nearest_Cu_site_A": 0.9, "Bader_charge_e": 1.32}, "Cu_atom_farthest_off_a_site": {"height_A": 0.08, "neighbours_A": {"Cu": [2.29, 2.33, 2.34, 2.37, 2.39, 2.41, 2.42, 2.65, 2.68], "Ca": [2.72]}, "next_atom_beyond_those_A": 3.1, "Voronoi_volume_A3": 11.2, "from_the_nearest_Cu_site_A": 1.89}, "Ca_to_that_A": 2.72, "host_atoms_well_off_their_sites": 4, "over_the_lowest_form_eV": {"r²SCAN": 1.42}}], "lowest_form_over_the_lowest_state_of_Ca_here_eV": {"r²SCAN": 0.43, "PBEsol": 0.47, "RPBE": 0.38}, "main_hops": [{"hop": 1, "between_forms": ["one that isn't listed", "one that isn't listed"], "atoms_that_move_A": [["Cu", 1.97], ["Cu", 0.84]], "Cu_at_the_top": {"height_A": 0.71, "neighbours_A": {"Cu": [2.28, 2.29, 2.34, 2.4, 2.48, 2.51], "Ca": [2.63]}, "next_atom_beyond_those_A": 2.97, "Voronoi_volume_A3": 13.0, "Bader_charge_e": -0.13}, "top_over_the_lowest_form_eV": {"r²SCAN": 1.75}}, {"hop": 2, "between_forms": ["E", "one that isn't listed"], "atoms_that_move_A": [["Cu", 2.29], ["Cu", 2.18], ["Cu", 1.58], ["Ca", 0.89]], "Ca_at_the_top": {"height_A": 0.32, "neighbours_A": {"Cu": [2.58, 2.61, 2.72, 2.73, 2.79, 2.84, 3.01, 3.01, 3.06, 3.08]}, "next_atom_beyond_those_A": 3.28, "Voronoi_volume_A3": 17.1, "Bader_charge_e": 1.32}, "top": "A saddle that converged only to 0.18 eV/Å.", "top_over_the_lowest_form_eV": {"r²SCAN": 1.79}}, {"hop": 3, "between_forms": ["one that isn't listed", "one that isn't listed"], "atoms_that_move_A": [["Cu", 1.91], ["Cu", 1.23]], "Cu_at_the_top": {"height_A": 1.05, "neighbours_A": {"Cu": [2.34, 2.39, 2.48, 2.49, 2.67, 2.77, 2.82, 2.85, 2.92, 2.92], "Ca": [2.69]}, "next_atom_beyond_those_A": 3.15, "Voronoi_volume_A3": 13.6, "Bader_charge_e": -0.04}, "top_over_the_lowest_form_eV": {"r²SCAN": 1.84}}, {"hop": 4, "between_forms": ["B", "E"], "atoms_that_move_A": [["Cu", 2.47], ["Cu", 1.82], ["Cu", 1.71], ["Ca", 1.63], ["Cu", 0.83]], "Ca_at_the_top": {"height_A": 0.44, "neighbours_A": {"Cu": [2.54, 2.61, 2.68, 2.79, 2.84, 2.95, 2.98, 3.05, 3.07, 3.1, 3.16]}, "next_atom_beyond_those_A": 3.25, "Voronoi_volume_A3": 17.1, "Bader_charge_e": 1.32}, "top_over_its_two_ends_eV": {"r²SCAN": [1.14, 0.45]}, "top_over_the_lowest_form_eV": {"r²SCAN": 1.86}}, {"hop": 5, "between_forms": ["one that isn't listed", "C"], "atoms_that_move_A": [["Cu", 2.39], ["Ca", 2.21], ["Cu", 2.02], ["Cu", 1.81]], "Ca_at_the_top": {"height_A": 0.04, "neighbours_A": {"Cu": [2.55, 2.61, 2.65, 2.73, 2.84, 2.87, 2.92, 2.95, 3.0, 3.05, 3.1]}, "next_atom_beyond_those_A": 3.36, "Voronoi_volume_A3": 16.9, "Bader_charge_e": 1.31}, "top_over_the_lowest_form_eV": {"r²SCAN": 1.86}}, {"hop": 6, "between_forms": ["D", "C"], "atoms_that_move_A": [["Cu", 2.59], ["Cu", 2.15], ["Cu", 2.1], ["Cu", 1.85], ["Ca", 1.7]], "Ca_at_the_top": {"height_A": 0.13, "neighbours_A": {"Cu": [2.6, 2.7, 2.71, 2.71, 2.81, 2.82, 2.92, 2.96, 3.0, 3.03, 3.1, 3.11, 3.12, 3.16, 3.3]}, "next_atom_beyond_those_A": 3.76, "Voronoi_volume_A3": 16.6, "Bader_charge_e": 1.31}, "top_over_its_two_ends_eV": {"r²SCAN": [1.14, 1.14]}, "top_over_the_lowest_form_eV": {"r²SCAN": 1.9}}], "lowest_route_along_[001]": {"highest_hop": 4, "migration_barrier_eV": {"r²SCAN": 1.86, "PBEsol": 1.84, "RPBE": 1.62}}, "lowest_route_along_[1-20]": {"highest_hop": 6, "migration_barrier_eV": {"r²SCAN": 1.9, "PBEsol": 1.89, "RPBE": 1.64}}}], "result": {"in the perfect crystal": {"carried_in_r²SCAN_by": "Ca in place of Cu, with one Cu vacancy", "activation_energy_eV": {"r²SCAN": 1.35, "PBEsol": 1.47, "RPBE": 1.15}}, "along [001]": {"carried_in_r²SCAN_by": "Ca in place of Cu, with one Cu vacancy", "activation_energy_eV": {"r²SCAN": 2.21, "PBEsol": 2.21, "RPBE": 1.9}}, "along [1-20]": {"carried_in_r²SCAN_by": "Ca in place of Cu, with one Cu vacancy", "activation_energy_eV": {"r²SCAN": 2.25, "PBEsol": 2.26, "RPBE": 1.96}}, "segregation_energy_eV_negative_if_bound": {"r²SCAN": -2.47, "PBEsol": -2.41, "RPBE": -2.19}, "easiest_top_over_the_lowest_state_in_the_perfect_crystal_eV": {"r²SCAN": -0.26, "PBEsol": -0.19, "RPBE": -0.29}, "easiest_direction_less_the_perfect_crystal_eV": {"r²SCAN": 0.86, "PBEsol": 0.74, "RPBE": 0.74}, "agreement": "The methods agree on the sign. In r²SCAN, PBEsol and RPBE the activation energy is higher along the boundary. They span 0.12 eV, or 14% of the largest.", "with_the_segregation_energy_counted": {"about": "That difference plus the segregation energy is the change in the activation energy of the flux of Ca, while it's dilute and in equilibrium with the perfect crystal. A strongly bound one soon fills its sites, and then gains less.", "easiest_direction_less_the_perfect_crystal_eV": {"r²SCAN": -1.61, "PBEsol": -1.67, "RPBE": -1.44}, "agreement": "The methods agree on the sign. In r²SCAN, PBEsol and RPBE that flux has a lower activation energy along the boundary. They span 0.23 eV, or 14% of the largest."}, "log10_rates": {"about": "The common logarithm of (kT/h) exp(−E/kT), per second, with that activation energy as E. The prefactor is assumed, and entropies and correlation are left out, so it may be off by a few powers of ten.", "at_100_C": {"easiest direction": {"r²SCAN": -17.0, "PBEsol": -17.0, "RPBE": -12.8, "spread": 4.2}, "perfect crystal": {"r²SCAN": -5.3, "PBEsol": -7.0, "RPBE": -2.6, "spread": 4.4}}, "at_400_C": {"easiest direction": {"r²SCAN": -3.4, "PBEsol": -3.4, "RPBE": -1.1, "spread": 2.3}, "perfect crystal": {"r²SCAN": 3.0, "PBEsol": 2.1, "RPBE": 4.5, "spread": 2.4}}}}, "structures": {"of": "Ca in place of Cu, with one Cu vacancy, at the boundary, relaxed in r²SCAN", "cell_A": [[10.727, 0.0, 0.0], [3.5757, 7.9954, 0.0], [0.0, 0.0, 24.6857]], "boundary_at_z_A": 12.34, "symbols": "Cu Cu Cu Cu Cu Cu Cu Cu Cu Cu Cu Cu Cu Cu Cu Cu Cu Cu Cu Cu Cu Cu Cu Cu Cu Cu Cu Cu Cu Cu Cu Cu Cu Cu Cu Cu Cu Cu Cu Cu Cu Cu Cu Cu Cu Cu Cu Cu Cu Cu Cu Cu Cu Cu Cu Cu Cu Cu Cu Cu Cu Cu Cu Cu Cu Cu Cu Cu Cu Cu Cu Cu Cu Cu Cu Cu Cu Cu Cu Cu Cu Cu Cu Cu Cu Cu Cu Cu Cu Cu Cu Cu Cu Cu Cu Cu Cu Cu Cu Cu Cu Cu Cu Cu Cu Cu Cu Cu Cu Cu Cu Cu Cu Cu Cu Cu Cu Cu Cu Cu Cu Cu Cu Cu Cu Cu Cu Cu Cu Cu Cu Cu Cu Cu Cu Cu Cu Cu Cu Cu Cu Cu Cu Cu Cu Cu Cu Cu Cu Cu Cu Cu Cu Cu Cu Cu Cu Cu Cu Cu Cu Cu Cu Cu Cu Cu Cu Cu Cu Cu Cu Cu Cu Cu Cu Cu Cu Cu Ca", "lowest_form_A": [[-0.89, 3.9, 0.0], [0.89, 2.36, 1.13], [2.68, 0.77, 1.67], [2.68, 0.77, 23.01], [0.89, 2.36, 23.55], [2.68, 3.9, 0.0], [4.47, 2.36, 1.13], [6.26, 0.77, 1.67], [6.26, 0.77, 23.01], [4.47, 2.36, 23.55], [0.89, 7.9, 0.0], [2.68, 6.36, 1.13], [4.47, 4.77, 1.67], [4.47, 4.77, 23.01], [2.68, 6.36, 23.55], [6.26, 3.9, 0.0], [8.04, 2.36, 1.13], [9.83, 0.77, 1.67], [9.83, 0.77, 23.01], [8.04, 2.36, 23.55], [4.47, 7.9, 0.0], [6.26, 6.36, 1.13], [8.04, 4.77, 1.67], [8.04, 4.77, 23.01], [6.26, 6.36, 23.55], [8.04, 7.9, 0.0], [9.83, 6.36, 1.13], [11.62, 4.77, 1.67], [11.62, 4.77, 23.01], [9.83, 6.36, 23.55], [-0.89, 3.21, 2.57], [0.89, 1.57, 3.4], [0.89, 3.98, 4.16], [-0.89, 2.39, 4.98], [0.89, 0.78, 5.79], [0.89, 3.18, 6.59], [2.65, 1.58, 7.4], [0.89, -0.01, 8.21], [0.88, 2.38, 9.07], [2.62, 0.78, 9.85], [-0.92, 3.25, 10.64], [2.96, -0.22, 12.34], [0.94, -0.81, 13.96], [-0.92, 3.25, 14.04], [2.62, 0.78, 14.84], [0.88, 2.39, 15.61], [0.89, -0.01, 16.47], [2.65, 1.59, 17.28], [0.89, 3.18, 18.1], [0.89, 0.78, 18.9], [-0.89, 2.39, 19.7], [0.89, 3.98, 20.52], [0.89, 1.57, 21.28], [-0.89, 3.2, 22.12], [2.68, 3.2, 2.56], [4.47, 1.57, 3.4], [4.47, 3.98, 4.16], [2.67, 2.39, 4.98], [4.46, 0.79, 5.78], [4.46, 3.18, 6.56], [6.26, 1.58, 7.37], [4.45, -0.0, 8.15], [4.46, 2.39, 8.94], [6.25, 0.77, 9.77], [2.7, 3.25, 10.63], [4.44, 1.6, 11.21], [6.22, 0.06, 12.34], [4.43, 1.6, 13.48], [2.7, 3.25, 14.06], [6.25, 0.78, 14.92], [4.45, 2.39, 15.75], [4.45, -0.0, 16.53], [6.26, 1.58, 17.31], [4.46, 3.18, 18.12], [4.46, 0.79, 18.91], [2.67, 2.39, 19.71], [4.47, 3.98, 20.53], [4.47, 1.57, 21.28], [2.68, 3.2, 22.12], [0.89, 7.2, 2.56], [2.68, 5.56, 3.4], [2.68, 7.98, 4.16], [0.9, 6.39, 4.97], [2.68, 4.78, 5.78], [2.69, 7.19, 6.56], [4.47, 5.58, 7.36], [2.66, 3.98, 8.19], [2.7, 6.41, 8.94], [4.5, 4.76, 9.75], [0.85, 7.16, 10.59], [2.74, 5.61, 11.19], [4.47, 4.02, 12.34], [2.73, 5.61, 13.5], [0.85, 7.17, 14.09], [4.5, 4.76, 14.94], [2.7, 6.41, 15.75], [2.66, 3.98, 16.5], [4.47, 5.58, 17.32], [2.69, 7.19, 18.13], [2.68, 4.78, 18.9], [0.9, 6.39, 19.72], [2.68, 7.98, 20.53], [2.68, 5.56, 21.28], [0.89, 7.2, 22.12], [6.26, 3.2, 2.57], [8.05, 1.57, 3.41], [8.05, 3.98, 4.16], [6.26, 2.39, 4.97], [8.06, 0.79, 5.79], [8.06, 3.18, 6.57], [9.86, 1.58, 7.41], [8.06, -0.01, 8.18], [8.06, 2.38, 8.94], [9.9, 0.76, 9.87], [6.26, 3.16, 10.66], [8.07, 1.58, 11.21], [9.58, -0.19, 12.34], [8.07, 1.59, 13.48], [6.26, 3.16, 14.03], [9.9, 0.76, 14.81], [8.06, 2.39, 15.74], [8.06, -0.01, 16.5], [9.86, 1.58, 17.27], [8.06, 3.18, 18.12], [8.06, 0.79, 18.9], [6.26, 2.39, 19.71], [8.05, 3.98, 20.52], [8.05, 1.57, 21.28], [6.26, 3.2, 22.12], [4.47, 7.2, 2.56], [6.26, 5.56, 3.4], [6.25, 7.98, 4.15], [4.47, 6.38, 4.96], [6.25, 4.78, 5.78], [6.24, 7.19, 6.55], [8.04, 5.58, 7.36], [6.26, 3.96, 8.17], [6.24, 6.41, 8.93], [8.02, 4.76, 9.73], [4.51, 7.18, 10.73], [6.29, 5.55, 11.2], [8.05, 4.01, 12.34], [6.28, 5.56, 13.48], [8.02, 4.76, 14.96], [6.24, 6.41, 15.76], [6.26, 3.97, 16.52], [8.04, 5.58, 17.33], [6.24, 7.19, 18.13], [6.25, 4.78, 18.91], [4.47, 6.38, 19.72], [6.25, 7.98, 20.53], [6.26, 5.56, 21.28], [4.47, 7.2, 22.13], [8.05, 7.2, 2.56], [9.83, 5.57, 3.4], [9.84, 7.99, 4.16], [8.04, 6.39, 4.96], [9.84, 4.79, 5.79], [9.84, 7.19, 6.54], [11.63, 5.59, 7.37], [9.85, 3.98, 8.18], [9.82, 6.4, 8.9], [11.61, 4.77, 9.79], [8.04, 7.2, 10.53], [9.74, 5.65, 11.2], [11.59, 4.51, 12.34], [9.74, 5.65, 13.49], [8.04, 7.2, 14.15], [11.61, 4.77, 14.9], [9.82, 6.4, 15.79], [9.85, 3.98, 16.5], [11.63, 5.59, 17.31], [9.83, 7.2, 18.14], [9.84, 4.79, 18.9], [8.04, 6.39, 19.72], [9.84, 7.99, 20.53], [9.84, 5.57, 21.28], [8.04, 7.2, 22.12], [0.91, 1.7, 12.34]], "top_of_the_easiest_route_A": [[-0.89, 3.9, 0.0], [0.89, 2.36, 1.13], [2.68, 0.77, 1.67], [2.68, 0.77, 23.01], [0.89, 2.36, 23.55], [2.68, 3.9, 0.0], [4.47, 2.36, 1.13], [6.26, 0.77, 1.67], [6.26, 0.77, 23.01], [4.47, 2.36, 23.55], [0.89, 7.9, 0.0], [2.68, 6.36, 1.13], [4.47, 4.77, 1.67], [4.47, 4.77, 23.01], [2.68, 6.36, 23.55], [6.26, 3.9, 0.0], [8.04, 2.36, 1.13], [9.83, 0.77, 1.67], [9.83, 0.77, 23.01], [8.04, 2.36, 23.55], [4.47, 7.9, 0.0], [6.26, 6.36, 1.13], [8.04, 4.77, 1.67], [8.04, 4.77, 23.01], [6.26, 6.36, 23.55], [8.04, 7.9, 0.0], [9.83, 6.36, 1.13], [11.62, 4.77, 1.67], [11.62, 4.77, 23.01], [9.83, 6.36, 23.55], [-0.89, 3.21, 2.56], [0.89, 1.57, 3.39], [0.89, 3.98, 4.16], [-0.9, 2.39, 4.95], [0.88, 0.78, 5.76], [0.87, 3.18, 6.56], [2.67, 1.61, 7.31], [0.86, -0.02, 8.14], [0.83, 2.38, 8.93], [2.7, 0.83, 9.64], [-0.95, 2.98, 10.8], [0.83, 1.51, 11.14], [0.75, 1.61, 13.48], [-0.94, 3.22, 14.01], [2.66, 0.79, 15.02], [0.86, 2.37, 15.76], [0.87, -0.04, 16.55], [2.67, 1.57, 17.37], [0.88, 3.16, 18.15], [0.88, 0.76, 18.93], [-0.9, 2.37, 19.74], [0.89, 3.97, 20.54], [0.89, 1.56, 21.29], [-0.9, 3.2, 22.13], [2.68, 3.21, 2.56], [4.47, 1.57, 3.39], [4.47, 3.99, 4.16], [2.68, 2.4, 4.94], [4.48, 0.8, 5.75], [4.48, 3.2, 6.55], [6.3, 1.62, 7.34], [4.5, 0.02, 8.09], [4.51, 2.41, 8.89], [6.32, 0.78, 9.69], [2.65, 3.13, 10.67], [4.59, 1.73, 11.18], [6.12, 0.13, 12.39], [4.54, 1.67, 13.53], [2.65, 3.13, 13.99], [6.29, 0.73, 14.96], [4.46, 2.38, 15.81], [4.49, -0.04, 16.54], [6.27, 1.57, 17.34], [4.46, 3.18, 18.14], [4.47, 0.77, 18.92], [2.68, 2.38, 19.74], [4.47, 3.98, 20.54], [4.47, 1.56, 21.29], [2.68, 3.2, 22.13], [0.9, 7.2, 2.56], [2.68, 5.56, 3.41], [2.68, 7.97, 4.15], [0.9, 6.38, 4.96], [2.68, 4.76, 5.8], [2.67, 7.16, 6.56], [4.47, 5.56, 7.42], [2.65, 3.95, 8.23], [2.59, 6.31, 8.92], [4.51, 4.7, 9.81], [0.62, 6.94, 10.95], [2.65, 5.54, 11.18], [4.53, 4.03, 12.32], [2.69, 5.55, 13.45], [0.83, 7.11, 13.88], [4.45, 4.7, 14.91], [2.6, 6.33, 15.75], [2.64, 3.94, 16.49], [4.46, 5.55, 17.3], [2.66, 7.15, 18.13], [2.67, 4.76, 18.9], [0.89, 6.37, 19.72], [2.68, 7.97, 20.53], [2.68, 5.56, 21.28], [0.89, 7.2, 22.12], [6.26, 3.21, 2.55], [8.05, 1.57, 3.39], [8.04, 3.99, 4.15], [6.27, 2.4, 4.95], [8.06, 0.79, 5.75], [8.06, 3.2, 6.56], [9.82, 1.58, 7.36], [8.06, -0.02, 8.13], [8.1, 2.39, 8.97], [9.76, 0.63, 9.77], [6.41, 3.15, 10.58], [8.01, 1.4, 11.23], [9.89, -0.07, 12.32], [8.07, 1.54, 13.5], [6.3, 3.14, 14.16], [9.79, 0.7, 14.95], [8.07, 2.38, 15.77], [8.03, -0.06, 16.52], [9.82, 1.56, 17.34], [8.05, 3.18, 18.15], [8.04, 0.76, 18.92], [6.26, 2.38, 19.73], [8.04, 3.98, 20.54], [8.04, 1.56, 21.29], [6.26, 3.2, 22.13], [4.47, 7.2, 2.57], [6.26, 5.57, 3.41], [6.26, 7.98, 4.16], [4.47, 6.37, 4.99], [6.27, 4.79, 5.8], [6.26, 7.19, 6.56], [8.07, 5.6, 7.4], [6.33, 4.01, 8.22], [6.3, 6.43, 8.93], [6.51, 5.45, 11.09], [4.43, 7.08, 10.46], [7.94, 3.83, 12.43], [6.27, 5.45, 13.46], [4.39, 7.12, 14.2], [8.11, 4.77, 14.88], [6.26, 6.38, 15.72], [6.27, 3.98, 16.52], [8.06, 5.56, 17.3], [6.26, 7.16, 18.12], [6.26, 4.77, 18.9], [4.46, 6.37, 19.71], [6.26, 7.97, 20.53], [6.26, 5.56, 21.28], [4.47, 7.2, 22.12], [8.04, 7.2, 2.56], [9.83, 5.57, 3.4], [9.84, 7.99, 4.14], [8.05, 6.39, 4.97], [9.82, 4.78, 5.78], [9.85, 7.19, 6.52], [11.6, 5.53, 7.36], [9.78, 4.0, 8.25], [9.91, 6.43, 8.89], [11.47, 4.69, 9.88], [8.16, 7.31, 10.45], [8.94, 5.11, 10.6], [11.63, 3.96, 12.32], [9.75, 5.59, 12.99], [8.14, 7.14, 14.18], [11.56, 4.73, 14.81], [9.89, 6.33, 15.67], [9.84, 3.95, 16.51], [11.6, 5.53, 17.32], [9.84, 7.15, 18.11], [9.83, 4.76, 18.92], [8.05, 6.37, 19.71], [9.83, 7.97, 20.53], [9.83, 5.56, 21.29], [8.04, 7.2, 22.12], [2.7, -0.01, 12.33]]}, "notes_on_the_results": {"doubts": ["For Ca in place of Cu, with one Cu vacancy, at the boundary: its highest hop along [1-20] moves 6 atoms at once, by 14.2 Å in all, in a cell only 8.8 Å wide, so its barrier may depend on that width.", "For Ca as an interstitial, or on a site beside an interstitial Cu atom, at the boundary: at its highest point along [001] the two sides have sheared by 0.6 Å, which one defect couldn't do to a wide boundary, so that barrier may depend on the cell's width.", "For Ca as an interstitial, or on a site beside an interstitial Cu atom, at the boundary: its highest hop along [001] moves 5 atoms at once, by 8.5 Å in all, in a cell only 8.8 Å wide, so its barrier may depend on that width.", "For Ca as an interstitial, or on a site beside an interstitial Cu atom, at the boundary: its highest hop along [1-20] moves 5 atoms at once, by 10.4 Å in all, in a cell only 8.8 Å wide, so its barrier may depend on that width."]}, "run_times": ["search for forms and paths on the learned potential PET-MAD, 22 runs (107 to 181 atoms): 1 to 3,245 s each on 8 vCPUs (AMD EPYC, AMD EPYC 9755, Intel Xeon).", "search for forms and paths on the learned potential PET-MAD, 5 runs (179 to 181 atoms): 39 to 5,291 s each on 16 vCPUs (AMD EPYC, AMD EPYC 9755).", "force constants on the learned potential PET-MAD, from which DFT's optimiser starts, 23 runs (179 to 181 atoms): 46 to 327 s each on 8 vCPUs (AMD EPYC, AMD EPYC 9755, Intel Xeon).", "r²SCAN relaxations of forms, paths and saddles in the DFT code, 27 runs (179 to 181 atoms): 11 to 237 s each on one H100.", "r²SCAN single point, with a search for lower electronic states, in the DFT code, 27 runs (107 to 181 atoms): 34 to 96 s each on one H100.", "PBEsol stresses of the perfect crystal, for its lattice, in the DFT code (1 atoms): 4 s on 16 vCPUs (AMD EPYC).", "PBEsol single point, with a search for lower electronic states, in the DFT code, 9 runs (179 to 181 atoms): 31 to 39 s each on one H100.", "RPBE stresses of the perfect crystal, for its lattice, in the DFT code (1 atoms): 5 s on 16 vCPUs (AMD EPYC).", "RPBE single point, with a search for lower electronic states, in the DFT code, 9 runs (179 to 181 atoms): 31 to 39 s each on one H100.", "r²SCAN single point, with a search for lower electronic states, in the DFT code, 2 runs (108 to 180 atoms): 371 to 819 s each on 16 vCPUs (AMD EPYC).", "PBEsol single point, with a search for lower electronic states, in the DFT code (180 atoms): 609 s on 16 vCPUs (AMD EPYC).", "RPBE single point, with a search for lower electronic states, in the DFT code (180 atoms): 500 s on 16 vCPUs (AMD EPYC).", "r²SCAN relaxations of forms, paths and saddles in the DFT code, 4 runs (107 to 108 atoms): 221 to 514 s each on 8 vCPUs (AMD EPYC 9755).", "PBEsol single point, with a search for lower electronic states, in the DFT code, 4 runs (107 to 108 atoms): 311 to 878 s each on 8 vCPUs (AMD EPYC, AMD EPYC 9755).", "RPBE single point, with a search for lower electronic states, in the DFT code, 4 runs (107 to 108 atoms): 339 to 673 s each on 8 vCPUs (AMD EPYC, AMD EPYC 9755)."]}